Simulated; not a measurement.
{"material": "SnSe₂ on HfNCl", "family": "stacked monolayers of unlike semiconductors", "design": {"first": "HfNCl", "second": "SnSe2"}, "what": "The band offsets of one monolayer on another. The barrier for an electron is the second sheet's conduction edge less the first's, and for a hole the first's valence edge less the second's. Where a sheet's two faces are of different elements, the one named last faces the other sheet. A polar sheet's free structure may be given either way up. No sheet's stability was tested. Structures are Cartesian, in Å.", "method": "Each free sheet is relaxed in r²SCAN+rVV10 within its structure type, after a rough relaxation in PBEsol. Its band edges against the vacuum are HSE06's, with r²SCAN's shift by spin–orbit coupling. A slightly strained common cell, relaxed in r²SCAN+rVV10, adds the dipole that joining makes. It stands for a twisted or incommensurate stack, on which the spacing and binding depend. The sheets' mixing of states and screening of each other are left out, as are excitons, and an alloy is one ordered cell. All is in VASP, without spin polarisation.", "check_against_measurements": {"summary": "No barrier for electrons was scored against a measurement in this family. Five between dichalcogenides of Mo, W or Pt were missed by 0.07 eV on average (Baranowski 2017, Li 2021, Catanzaro 2023, Zhao 2024, Zhang 2025). The one that was found for another sheet, from MoS₂ into BN, is converted from two measurements for holes that disagree (Xing 2020, Huberich 2026), and the calculation is 1.3 eV under their mean. The barrier for holes failed its check, mostly through doubtful measurements that it missed by up to 2.8 eV, as from WSe₂ into SnS₂ (Zribi 2019). It was 0.4 to 0.5 eV too small into BN from three dichalcogenides (Ulstrup 2019, Sushko 2020, Magorrian 2022), and 0.4 too large from MoSe₂ into PbI₂ (Xiao 2020). From WS₂ into GaS it is 0.97 eV, against 0.58 for stoichiometric GaS and 0.92 for a sulphur-poor film (Lu 2021). The least change below is a guess from those misses. No binding energy was checked.", "properties": {"barrier for electrons": {"bar": "unchecked", "least_change_taken_as_resolved": "0.6 eV"}}, "failed": {"barrier for holes": "an error in a change of 1.12 eV, against a bar of 0.35 and 1.07 for predicting no change, mostly through three doubtful measurements among nine"}}, "first": {"name": "HfNCl", "formula": "HfNCl", "structure_type": "like β-ZrNCl", "edges_against_the_facing_vacuum_eV": {"r2SCAN": {"valence": -6.909, "conduction": -4.247}, "HSE06": {"valence": -7.413, "conduction": -4.01}, "HSE06_with_spin_orbit_shift": {"valence": -7.421, "conduction": -4.048}}, "edges_in_this_cell's_zone": ["0.06 Å⁻¹ from Γ", "K"], "gap_eV": 3.373, "least_direct_gap_eV": 3.602, "vacuum_rise_from_far_to_facing_side_eV": -0.0, "before_relaxing": {"symbols": ["Cl", "Hf", "N", "N", "Hf", "Cl"], "cell": [[3.62, 0.0, 0.0], [-1.81, 3.135012, 0.0], [0.0, 0.0, 20.081532]], "positions": [[1.81, 1.045004, 7.0], [0.0, 0.0, 8.740766], [-0.0, 2.090008, 9.190766], [0.0, 0.0, 10.890766], [-0.0, 2.090008, 11.340766], [1.81, 1.045004, 13.081532]]}, "relaxed": {"symbols": ["Cl", "Hf", "N", "N", "Hf", "Cl"], "cell": [[3.563949, 0.0, 0.0], [-1.781974, 3.08647, 0.0], [0.0, 0.0, 20.210818]], "positions": [[1.781974, 1.028823, 7.0], [0.0, -0.0, 8.801975], [0.0, 2.057647, 9.250031], [0.0, -0.0, 10.960787], [0.0, 2.057647, 11.408844], [1.781974, 1.028823, 13.210818]]}}, "second": {"name": "SnSe2", "formula": "SnSe2", "structure_type": "octahedra, like CdI₂", "edges_against_the_facing_vacuum_eV": {"r2SCAN": {"valence": -6.34, "conduction": -5.214}, "HSE06": {"valence": -6.574, "conduction": -5.08}, "HSE06_with_spin_orbit_shift": {"valence": -6.52, "conduction": -5.068}}, "edges_in_this_cell's_zone": ["Γ", "M"], "gap_eV": 1.452, "least_direct_gap_eV": 1.83, "vacuum_rise_from_far_to_facing_side_eV": -0.0, "before_relaxing": {"symbols": ["Se", "Sn", "Se"], "cell": [[3.7037, 0.0, 0.0], [-1.85185, 3.207498, 0.0], [0.0, 0.0, 16.922763]], "positions": [[-0.0, 2.138332, 7.0], [0.0, 0.0, 8.461381], [1.85185, 1.069166, 9.922763]]}, "relaxed": {"symbols": ["Se", "Sn", "Se"], "cell": [[3.819432, 0.0, 0.0], [-1.909716, 3.307725, 0.0], [0.0, 0.0, 17.158352]], "positions": [[-0.0, 2.20515, 7.0], [-0.0, 0.0, 8.579176], [1.909716, 1.102575, 10.158352]]}}, "alignment": "type I, with both carriers lowest in SnSe₂", "barriers_from_first_into_second_eV": {"electron": -0.964, "hole": -0.957}, "stack": {"principal_strains": [[0.0149, 0.0149], [-0.0143, -0.0143]], "spacing_A": 3.501, "rigid_binding_meV_per_A2": 12.25, "rise_of_second_sheet_by_the_dipole_eV": 0.055, "before_relaxing": {"symbols": ["Cl", "Hf", "N", "N", "Hf", "Cl", "Cl", "Hf", "N", "N", "Hf", "Cl", "Cl", "Hf", "N", "N", "Hf", "Cl", "Cl", "Hf", "N", "N", "Hf", "Cl", "Cl", "Hf", "N", "N", "Hf", "Cl", "Cl", "Hf", "N", "N", "Hf", "Cl", "Cl", "Hf", "N", "N", "Hf", "Cl", "Cl", "Hf", "N", "N", "Hf", "Cl", "Cl", "Hf", "N", "N", "Hf", "Cl", "Cl", "Hf", "N", "N", "Hf", "Cl", "Cl", "Hf", "N", "N", "Hf", "Cl", "Cl", "Hf", "N", "N", "Hf", "Cl", "Cl", "Hf", "N", "N", "Hf", "Cl", "Se", "Sn", "Se", "Se", "Sn", "Se", "Se", "Sn", "Se", "Se", "Sn", "Se", "Se", "Sn", "Se", "Se", "Sn", "Se", "Se", "Sn", "Se", "Se", "Sn", "Se", "Se", "Sn", "Se", "Se", "Sn", "Se", "Se", "Sn", "Se", "Se", "Sn", "Se"], "cell": [[13.04184, 0.0, 0.0], [-6.520919, 11.294566, 0.0], [0.0, 0.0, 26.64517]], "positions": [[-3.511264, 8.398524, 7.0], [-3.009655, 10.425753, 8.801975], [-1.504827, 8.977732, 9.250031], [-3.009655, 10.425753, 10.960787], [-1.504827, 8.977732, 11.408844], [-3.511264, 8.398524, 13.210818], [1e-06, 7.529711, 7.0], [0.50161, 9.55694, 8.801975], [2.006438, 8.108919, 9.250031], [0.50161, 9.55694, 10.960787], [2.006438, 8.108919, 11.408844], [1e-06, 7.529711, 13.210818], [3.511265, 6.660899, 7.0], [4.012875, 8.688128, 8.801975], [5.517703, 7.240106, 9.250031], [4.012875, 8.688128, 10.960787], [5.517703, 7.240106, 11.408844], [3.511265, 6.660899, 13.210818], [7.02253, 5.792086, 7.0], [7.524139, 7.819315, 8.801975], [9.028967, 6.371294, 9.250031], [7.524139, 7.819315, 10.960787], [9.028967, 6.371294, 11.408844], [7.02253, 5.792086, 13.210818], [-2.508046, 4.923273, 7.0], [-2.006436, 6.950502, 8.801975], [-0.501608, 5.502481, 9.250031], [-2.006436, 6.950502, 10.960787], [-0.501608, 5.502481, 11.408844], [-2.508046, 4.923273, 13.210818], [1.003219, 4.05446, 7.0], [1.504828, 6.081689, 8.801975], [3.009656, 4.633668, 9.250031], [1.504828, 6.081689, 10.960787], [3.009656, 4.633668, 11.408844], [1.003219, 4.05446, 13.210818], [4.514484, 3.185648, 7.0], [5.016093, 5.212877, 8.801975], [6.520921, 3.764855, 9.250031], [5.016093, 5.212877, 10.960787], [6.520921, 3.764855, 11.408844], [4.514484, 3.185648, 13.210818], [8.025748, 2.316835, 7.0], [8.527357, 4.344064, 8.801975], [10.032186, 2.896043, 9.250031], [8.527357, 4.344064, 10.960787], [10.032186, 2.896043, 11.408844], [8.025748, 2.316835, 13.210818], [11.537013, 1.448022, 7.0], [-1.003218, 3.475251, 8.801975], [0.50161, 2.02723, 9.250031], [-1.003218, 3.475251, 10.960787], [0.50161, 2.02723, 11.408844], [11.537013, 1.448022, 13.210818], [2.006437, 0.579209, 7.0], [2.508046, 2.606438, 8.801975], [4.012875, 1.158417, 9.250031], [2.508046, 2.606438, 10.960787], [4.012875, 1.158417, 11.408844], [2.006437, 0.579209, 13.210818], [-1.003217, 11.004962, 7.0], [6.019311, 1.737626, 8.801975], [7.524139, 0.289604, 9.250031], [6.019311, 1.737626, 10.960787], [7.524139, 0.289604, 11.408844], [-1.003217, 11.004962, 13.210818], [2.508047, 10.13615, 7.0], [9.530576, 0.868813, 8.801975], [4.514484, 10.715357, 9.250031], [9.530576, 0.868813, 10.960787], [4.514484, 10.715357, 11.408844], [2.508047, 10.13615, 13.210818], [6.019312, 9.267337, 7.0], [0.0, 0.0, 8.801975], [-5.016091, 9.846545, 9.250031], [0.0, 0.0, 10.960787], [-5.016091, 9.846545, 11.408844], [6.019312, 9.267337, 13.210818], [4.657281, 7.699711, 19.64517], [3.570461, 9.582138, 18.065994], [2.483641, 7.699711, 16.486818], [7.917741, 5.817283, 19.64517], [6.830921, 7.699711, 18.065994], [5.744101, 5.817283, 16.486818], [-1.86364, 7.699711, 19.64517], [-2.950459, 9.582138, 18.065994], [-4.03728, 7.699711, 16.486818], [1.39682, 5.817283, 19.64517], [0.310001, 7.699711, 18.065994], [-0.77682, 5.817283, 16.486818], [4.65728, 3.934855, 19.64517], [3.570461, 5.817283, 18.065994], [2.48364, 3.934855, 16.486818], [7.91774, 2.052428, 19.64517], [6.83092, 3.934855, 18.065994], [5.7441, 2.052428, 16.486818], [11.1782, 0.17, 19.64517], [10.09138, 2.052428, 18.065994], [9.00456, 0.17, 16.486818], [-1.86364, 3.934855, 19.64517], [-2.95046, 5.817283, 18.065994], [9.004561, 3.934855, 16.486818], [1.39682, 2.052428, 19.64517], [0.31, 3.934855, 18.065994], [-0.77682, 2.052428, 16.486818], [4.65728, 0.17, 19.64517], [3.57046, 2.052428, 18.065994], [2.48364, 0.17, 16.486818], [1.396821, 9.582138, 19.64517], [6.83092, 0.17, 18.065994], [-0.776819, 9.582138, 16.486818], [-5.124099, 9.582138, 19.64517], [0.31, 0.17, 18.065994], [5.744101, 9.582138, 16.486818]]}, "relaxed": {"symbols": ["Cl", "Hf", "N", "N", "Hf", "Cl", "Cl", "Hf", "N", "N", "Hf", "Cl", "Cl", "Hf", "N", "N", "Hf", "Cl", "Cl", "Hf", "N", "N", "Hf", "Cl", "Cl", "Hf", "N", "N", "Hf", "Cl", "Cl", "Hf", "N", "N", "Hf", "Cl", "Cl", "Hf", "N", "N", "Hf", "Cl", "Cl", "Hf", "N", "N", "Hf", "Cl", "Cl", "Hf", "N", "N", "Hf", "Cl", "Cl", "Hf", "N", "N", "Hf", "Cl", "Cl", "Hf", "N", "N", "Hf", "Cl", "Cl", "Hf", "N", "N", "Hf", "Cl", "Cl", "Hf", "N", "N", "Hf", "Cl", "Se", "Sn", "Se", "Se", "Sn", "Se", "Se", "Sn", "Se", "Se", "Sn", "Se", "Se", "Sn", "Se", "Se", "Sn", "Se", "Se", "Sn", "Se", "Se", "Sn", "Se", "Se", "Sn", "Se", "Se", "Sn", "Se", "Se", "Sn", "Se", "Se", "Sn", "Se"], "cell": [[13.04184, 0.0, 0.0], [-6.520919, 11.294566, 0.0], [0.0, 0.0, 26.842795]], "positions": [[-3.510395, 8.398039, 7.001436], [-3.009029, 10.425765, 8.786171], [-1.504618, 8.977317, 9.217585], [-3.008443, 10.426737, 10.922168], [-1.504662, 8.977657, 11.354791], [-3.507035, 8.404774, 13.134535], [0.000136, 7.529613, 7.0], [0.501628, 9.556848, 8.786277], [2.006096, 8.108794, 9.217802], [0.501384, 9.557091, 10.92347], [2.006286, 8.108922, 11.3558], [0.001167, 7.530744, 13.148318], [3.512831, 6.661276, 7.00034], [4.012524, 8.68781, 8.786391], [5.518171, 7.240121, 9.21707], [4.012276, 8.686936, 10.92283], [5.518065, 7.239829, 11.353364], [3.51571, 6.658146, 13.143322], [7.020674, 5.790705, 7.00115], [7.524453, 7.818817, 8.78618], [9.029498, 6.370681, 9.217801], [7.525358, 7.818124, 10.921835], [9.029465, 6.370531, 11.354526], [7.029673, 5.79324, 13.141134], [-2.508226, 4.921694, 7.000309], [-2.005803, 6.950005, 8.786331], [-0.501205, 5.502368, 9.217804], [-2.005462, 6.949902, 10.923376], [-0.501305, 5.502187, 11.35627], [-2.50643, 4.922562, 13.145591], [1.003373, 4.055126, 7.001488], [1.505037, 6.081746, 8.786563], [3.009991, 4.63397, 9.218079], [1.504984, 6.081648, 10.924103], [3.010243, 4.633778, 11.355911], [0.998155, 4.054019, 13.143487], [4.516916, 3.184266, 7.001201], [5.016346, 5.212441, 8.786476], [6.521297, 3.764775, 9.219277], [5.017047, 5.212362, 10.923334], [6.521368, 3.764564, 11.35587], [4.512155, 3.187969, 13.145004], [8.025803, 2.319097, 7.001123], [8.527486, 4.343652, 8.786411], [10.032372, 2.895331, 9.217535], [8.527914, 4.342877, 10.923467], [10.032226, 2.895561, 11.355134], [8.025702, 2.314502, 13.146858], [11.538288, 1.446931, 7.001342], [-1.003116, 3.47545, 8.786555], [0.501988, 2.027744, 9.217661], [-1.004049, 3.475389, 10.923374], [0.501632, 2.027124, 11.35337], [11.532705, 1.442598, 13.135129], [2.00531, 0.578689, 7.001333], [2.508322, 2.606742, 8.786578], [4.012861, 1.158828, 9.217331], [2.508455, 2.607718, 10.923043], [4.013194, 1.158708, 11.354025], [2.000928, 0.582729, 13.130099], [-1.004154, 11.005835, 7.000299], [6.019664, 1.737778, 8.786378], [7.523973, 0.289477, 9.217983], [6.019588, 1.738263, 10.923311], [7.523826, 0.289724, 11.355541], [-1.005968, 11.009925, 13.142735], [2.507552, 10.135617, 7.001401], [9.530388, 0.868827, 8.786484], [4.513875, 10.715093, 9.217646], [9.529281, 0.868472, 10.923211], [4.514359, 10.715168, 11.35284], [2.50851, 10.129662, 13.141451], [6.019789, 9.268623, 7.001326], [-3.8e-05, 0.000149, 8.785707], [-5.015543, 9.846144, 9.217244], [-0.000518, 0.000229, 10.920548], [-5.015875, 9.846601, 11.351392], [6.02268, 9.264151, 13.127181], [4.656555, 7.69991, 19.840831], [3.567643, 9.581928, 18.242439], [2.480773, 7.702724, 16.637774], [7.916696, 5.815686, 19.840807], [6.830276, 7.699063, 18.244582], [5.73712, 5.81747, 16.640803], [-1.863498, 7.699904, 19.839468], [-2.950787, 9.581285, 18.243163], [-4.042898, 7.694676, 16.644942], [1.396915, 5.817663, 19.838601], [0.309022, 7.700457, 18.238768], [-0.777693, 5.816514, 16.637327], [4.658252, 3.93429, 19.840484], [3.570665, 5.818058, 18.239904], [2.487143, 3.93451, 16.638152], [7.917251, 2.053753, 19.840513], [6.830212, 3.93365, 18.239776], [5.74612, 2.04945, 16.636136], [11.176891, 0.171888, 19.841579], [10.089464, 2.053159, 18.241286], [9.004555, 0.175189, 16.640191], [-1.864776, 3.935195, 19.840087], [-2.950585, 5.816473, 18.240494], [9.003539, 3.936501, 16.636585], [1.398111, 2.053845, 19.841163], [0.309355, 3.934773, 18.240122], [-0.770779, 2.056283, 16.64397], [4.658902, 0.170895, 19.840642], [3.571272, 2.054293, 18.241701], [2.486626, 0.164826, 16.648702], [1.396457, 9.583527, 19.840022], [6.830302, 0.171706, 18.240198], [-0.776095, 9.57867, 16.638747], [-5.124007, 9.5816, 19.842795], [0.309816, 0.171573, 18.246028], [5.740911, 9.58732, 16.650785]]}}, "run_times": ["r²SCAN+rVV10 relaxation of a free sheet in VASP, on 9×9 k-points (6 atoms): 499 s on 16 vCPUs (AMD EPYC).", "r²SCAN and HSE06 bands of a free sheet in VASP, on 18×18 k-points (6 atoms): 1,221 s on 16 vCPUs (AMD EPYC).", "r²SCAN bands of a free sheet with spin–orbit coupling in VASP, on 36×36 k-points (6 atoms): 380 s on 16 vCPUs (AMD EPYC).", "r²SCAN+rVV10 relaxation of a free sheet in VASP, on 8×8 k-points (3 atoms): 211 s on 16 vCPUs (AMD EPYC).", "r²SCAN and HSE06 bands of a free sheet in VASP, on 12×12 k-points (3 atoms): 139 s on 16 vCPUs (Intel Xeon).", "r²SCAN bands of a free sheet with spin–orbit coupling in VASP, on 24×24 k-points (3 atoms): 206 s on 16 vCPUs (AMD EPYC).", "r²SCAN+rVV10 search for the stack's spacing in VASP, on 2×2 k-points (114 atoms): 1,359 s on 60 vCPUs (AMD EPYC).", "r²SCAN+rVV10 relaxation of the stack in VASP, on 2×2 k-points (114 atoms): 1,664 s on 60 vCPUs (AMD EPYC).", "r²SCAN+rVV10 energy and dipole of the stack in VASP, on 2×2 k-points (114 atoms): 1,926 s on 60 vCPUs (AMD EPYC).", "r²SCAN+rVV10 energy and dipole of the stack's lower sheet in VASP, on 2×2 k-points (78 atoms): 1,000 s on 60 vCPUs (AMD EPYC).", "r²SCAN+rVV10 energy and dipole of the stack's upper sheet in VASP, on 2×2 k-points (36 atoms): 422 s on 60 vCPUs (AMD EPYC)."]}